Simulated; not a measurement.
{"subject": "Segregation of Zr to the coincidence interface of Ru(0001) with Ta-terminated WC-type TaN(0001)", "series": ["Guests at the coincidence interface of Ru(0001) with Ta-terminated WC-type TaN(0001), in which the guest changes", "Zr at the interfaces of Ru (hcp), in which the other material or the faces that meet changes"], "method": "Plane-wave PAW r²SCAN, at a cutoff of 510 eV, with no spin–orbit coupling, zero-point energy or entropy. The periodic cell has 187 sites and one guest for every 1.01 nm² of the interface, 10.8 Å from its images. Its size is fixed, and its second interface, whose atoms are held, is 13.0 Å away across the Ru. The learned potential PET-MAD proposed forms at the interface from 27 starts. r²SCAN relaxed 8 of those forms, mostly the likeliest to be lowest. The perfect crystal, in a cell of 96 sites, was searched likewise. The starts had the guest both on sites and in holes, and an atom that it replaces goes to the perfect crystal. A guest beside a vacancy wasn't tried, and a large one may lie lower there. Nor was it tried on the sites of the TaN or inside that, where it may lie lower. Relaxations ran to 0.015 eV/Å, looser than the program's default, on 4 k-points with a Gaussian smearing of 0.25 eV. Each energy is a single point on 25 k-points, at a smearing of 0.15 eV, with a search for lower electronic states, extrapolated to no smearing. In those the program solves a few k-points and interpolates to the rest, which isn't its default, and the search's trials take a coarser mesh. The other cells' meshes are about as dense. The other methods are such single points on r²SCAN's lowest structures, scaled to their own volume of Ru: PBEsol (480 eV, lengths × 0.9954) and RPBE (480 eV, lengths × 1.0116). Neighbours are an element's atoms up to 1.25 times as far as its nearest. A segregation energy is a form's energy less that of the guest's lowest form in the perfect crystal, so a negative one means that the interface binds it. Whether the guest would dissolve or precipitate isn't tested.", "known_errors": "In our tests on 6 cases at interfaces, twice the area moved the lowest segregation energy by 0.04 eV on average (8% of the mean size, and at most 0.11 eV), and the change in the work of separation by 0.07 eV on average (8% of the mean size, and at most 0.18 eV). Harder searches on other potentials found a form over 0.05 eV lower, in the bulk or at the interface, in none of 20 random cases, and on the faces in 4 of 20. None of those tests had a compound wire or SiO2. ", "lab_check": "Too few measurements could be compared to pass or fail our segregation energies at interfaces. Against the only one, a loosely measured enthalpy at Al's interface with Al₂O₃, r²SCAN bound the guest too weakly, by 57% of the measured size.", "clean_interface": {"method": "r²SCAN", "surface_cells_of_wire_and_partner": [16, 13], "angle_between_their_shortest_lattice_vectors_deg": 13.9, "wire_strain_percent": 0, "partner_principal_strains_percent": [2.2, 2.2], "wire_thickness_A": 13.0, "partner_thickness_A": 10.9, "wire_atoms_in_a_full_layer": 16, "wire_atoms_added_at_the_interface": 0, "wires_outer_layers": [{"atoms": 16, "spacing_from_the_partners_first_layer_A": 2.29}], "pairs_across_the_interface": {"Ru-N": {"shortest_A": 3.73}, "Ru-Ta": {"shortest_A": 2.5, "within_3.79_A": {"pairs_per_nm2": 53.3, "mean_A": 3.03}}}, "work_of_separation_J_m2": 5.61, "work_of_parting_one_layer_within_the_wire_J_m2": 4.87, "found_by": "learned potentials' searches over translations and the number of the wire's atoms, with the lowest forms relaxed in r²SCAN. The orientation and termination were chosen, and the interface was kept sharp."}, "in_the_perfect_crystal": [{"form": "in place of Ru", "r²SCAN": {"site_without_the_guest": {"neighbours": "12 Ru at a mean 2.67 Å", "Voronoi_volume_A3": 13.5}, "guest_to_neighbours_A": {"Ru": [2.71, 2.71, 2.71, 2.71, 2.71, 2.71, 2.76, 2.76, 2.76, 2.76, 2.76, 2.77]}, "guest_Voronoi_volume_A3": 14.5, "largest_move_of_the_host_A": 0.07, "guest_Bader_charge_e": 1.58, "guest_Hirshfeld_moment_muB": 0.0}, "PBEsol": {"guest_Hirshfeld_moment_muB": 0.0}, "RPBE": {"guest_Hirshfeld_moment_muB": 0.0}}], "at_the_interface": [{"form": "in place of Ru, 3.3 Å from the plane", "such_places_per_nm2": 2.96, "r²SCAN": {"site_without_the_guest": {"neighbours": "12 Ru at a mean 2.68 Å", "Voronoi_volume_A3": 13.6}, "guest_to_neighbours_A": {"Ru": [2.66, 2.72, 2.73, 2.75, 2.75, 2.76, 2.76, 2.77, 2.77, 2.79, 2.8, 2.8]}, "guest_Voronoi_volume_A3": 14.8, "largest_move_of_the_host_A": 0.17, "guest_Bader_charge_e": 1.6, "guest_Hirshfeld_moment_muB": 0.0, "segregation_energy_eV": -0.35}, "PBEsol": {"guest_Hirshfeld_moment_muB": 0.0}, "RPBE": {"guest_Hirshfeld_moment_muB": 0.0}}, {"form": "in place of Ru, 3.3 Å from the plane", "such_places_per_nm2": 2.96, "r²SCAN": {"site_without_the_guest": {"neighbours": "12 Ru at a mean 2.67 Å", "Voronoi_volume_A3": 13.5}, "guest_to_neighbours_A": {"Ru": [2.66, 2.72, 2.72, 2.75, 2.75, 2.75, 2.76, 2.76, 2.77, 2.77, 2.78, 2.79]}, "guest_Voronoi_volume_A3": 14.7, "largest_move_of_the_host_A": 0.17, "guest_Bader_charge_e": 1.59, "guest_Hirshfeld_moment_muB": 0.0, "segregation_energy_eV": -0.33}}, {"form": "in place of Ru, 3.3 Å from the plane", "such_places_per_nm2": 2.96, "r²SCAN": {"site_without_the_guest": {"neighbours": "12 Ru at a mean 2.67 Å", "Voronoi_volume_A3": 13.4}, "guest_to_neighbours_A": {"Ru": [2.64, 2.71, 2.73, 2.74, 2.74, 2.75, 2.75, 2.76, 2.77, 2.77, 2.78, 2.82]}, "guest_Voronoi_volume_A3": 14.6, "largest_move_of_the_host_A": 0.29, "guest_Bader_charge_e": 1.59, "guest_Hirshfeld_moment_muB": 0.0, "segregation_energy_eV": -0.21}}, {"form": "in place of Ru, 3.3 Å from the plane", "such_places_per_nm2": 2.96, "r²SCAN": {"site_without_the_guest": {"neighbours": "12 Ru at a mean 2.67 Å", "Voronoi_volume_A3": 13.4}, "guest_to_neighbours_A": {"Ru": [2.58, 2.72, 2.72, 2.73, 2.74, 2.74, 2.75, 2.75, 2.78, 2.79, 2.8, 2.82]}, "guest_Voronoi_volume_A3": 14.6, "largest_move_of_the_host_A": 0.21, "guest_Bader_charge_e": 1.58, "guest_Hirshfeld_moment_muB": 0.0, "segregation_energy_eV": -0.17}}, {"form": "in place of Ru, 3.3 Å from the plane", "such_places_per_nm2": 2.96, "r²SCAN": {"site_without_the_guest": {"neighbours": "12 Ru at a mean 2.67 Å", "Voronoi_volume_A3": 13.5}, "guest_to_neighbours_A": {"Ru": [2.72, 2.72, 2.72, 2.75, 2.75, 2.76, 2.77, 2.77, 2.77, 2.78, 2.78, 2.8]}, "guest_Voronoi_volume_A3": 14.8, "largest_move_of_the_host_A": 0.2, "guest_Bader_charge_e": 1.59, "guest_Hirshfeld_moment_muB": 0.0, "segregation_energy_eV": -0.12}}, {"form": "in place of Ru, 1.1 Å from the plane (the roomiest site)", "such_places_per_nm2": 2.96, "r²SCAN": {"site_without_the_guest": {"neighbours": "3 Ta at a mean 2.90 Å and 9 Ru at a mean 2.70 Å", "Voronoi_volume_A3": 14.5}, "guest_to_neighbours_A": {"Ru": [2.64, 2.65, 2.7, 2.72, 2.74, 2.78, 2.8, 2.84, 2.85], "Ta": [2.78, 2.99, 3.36]}, "guest_Voronoi_volume_A3": 15.6, "largest_move_of_the_host_A": 0.11, "guest_Bader_charge_e": 1.46, "guest_Hirshfeld_moment_muB": 0.0, "segregation_energy_eV": 0.06}}, {"form": "in place of Ru, 3.4 Å from the plane (the tightest site)", "such_places_per_nm2": 0.99, "r²SCAN": {"site_without_the_guest": {"neighbours": "12 Ru at a mean 2.66 Å", "Voronoi_volume_A3": 13.2}, "guest_to_neighbours_A": {"Ru": [2.65, 2.65, 2.66, 2.67, 2.67, 2.68, 2.74, 2.74, 2.75, 2.79, 2.79, 2.79]}, "guest_Voronoi_volume_A3": 14.1, "largest_move_of_the_host_A": 0.08, "guest_Bader_charge_e": 1.55, "guest_Hirshfeld_moment_muB": 0.0, "segregation_energy_eV": 0.23}}], "lowest_form": {"segregation_energy_eV": {"r²SCAN": -0.35, "PBEsol": -0.35, "RPBE": -0.34}, "agreement": "The methods agree on the sign. In r²SCAN, PBEsol and RPBE the interface binds the guest. They span 0.01 eV, or 3% of the largest."}, "cohesion": {"method": "The cell is parted between its two materials by 13 Å of vacuum, with a dipole correction, and relaxed. The change in the work of separation is the guest's energy on the faces less that in its lowest form at the interface (Rice and Wang's measure), so a positive one strengthens it and a negative one embrittles it. This is ideal brittle parting, with no plasticity, and it matters only as far as the guest gathers there. r²SCAN relaxed 3 of the potential's forms on the faces. The two materials stay joined at the cell's second interface.", "lab_check": "This sort missed its lab check, of the sign of a guest's effect on adhesion. With the guest in the lowest form that counted on either face, r²SCAN (in some cases r²SCAN+rVV10) had the right sign in 12 of 13 cases where it lowers a measured adhesion, and in 6 of 11 where it raises one (3 of 11 before we found values on oxides' faces unsound, and stopped counting them). With the guest kept on the wire's face those were 9 of 13 and 9 of 11. Most of the measurements are loose, and a bare face can be far more reactive than a real one.", "doubts": ["Some of these results are doubtful; see the notes after them."], "with_the_guest_on_the_face_of_the_wire": {"form": "in place of Ru, 0.4 Å beyond the outermost plane of the face of Ru", "r²SCAN": {"site_without_the_guest": {"neighbours": "9 Ru at a mean 2.66 Å"}, "guest_off_that_site_A": 0.37, "guest_to_neighbours_A": {"Ru": [2.81, 2.82, 2.82, 2.82, 2.82, 2.82, 2.87, 2.87, 2.88]}, "largest_move_of_the_host_A": 0.09, "guest_Bader_charge_e": 1.52, "guest_Hirshfeld_moment_muB": 0.0, "change_in_work_function_eV": -0.17, "segregation_energy_eV": -1.59}, "PBEsol": {"guest_Hirshfeld_moment_muB": 0.0}, "RPBE": {"guest_Hirshfeld_moment_muB": 0.0}, "change_in_work_of_separation_eV_per_guest": {"r²SCAN": -1.24, "PBEsol": -1.3, "RPBE": -1.03}}, "with_the_guest_on_the_face_of_the_other_material": {"form": "added, 2.1 Å beyond the outermost plane of the face of TaN", "r²SCAN": {"guest_to_neighbours_A": {"Ta": [2.81, 2.81, 2.81]}, "largest_move_of_the_host_A": 0.05, "guest_Bader_charge_e": 0.43, "guest_Hirshfeld_moment_muB": 1.34, "change_in_work_function_eV": -1.11}, "PBEsol": {"guest_Hirshfeld_moment_muB": 1.15}, "RPBE": {"guest_Hirshfeld_moment_muB": 1.24}}, "notes_on_the_results": {"doubts": ["In r²SCAN, on the faces, the cell without the guest is magnetic, which may be an artefact.", "The clean Ru parts more easily within itself, so this isn't where the joint would break, and its own atoms may also gain by staying on the other face."]}}, "structure": {"about": "The lowest form at the interface, relaxed in r²SCAN, in Å, from the guest outwards. The interface is normal to z.", "cell": [[10.817, 0.0, 0.0], [-5.409, 9.368, 0.0], [-5.409, 3.123, 23.869]], "atoms": "Zr 0.00 0.00 0.00; Ru 1.31 0.82 2.16; Ru -2.72 0.05 -0.11; Ru -1.33 -2.38 -0.16; Ru -1.40 0.90 2.19; Ru 2.75 0.03 -0.12; Ru 0.04 -1.56 -2.28; Ru 1.43 -2.36 -0.10; Ru 1.35 2.41 -0.16; Ru -1.34 0.84 -2.28; Ru -1.35 2.44 -0.11; Ru 0.06 -1.76 2.17; Ru 1.40 0.83 -2.28; Ru -2.56 -1.52 1.99; Ru 2.72 -1.52 2.06; Ru -2.65 -1.51 -2.24; Ru -0.04 3.23 2.00; Ru 2.73 -1.51 -2.24; Ru 0.03 3.17 -2.25; Ru 0.04 0.02 -4.37; Ta -0.53 -0.50 4.31; Ru 2.60 3.20 1.92; Ru 3.98 0.87 2.06; Ru -4.01 0.84 2.05; Ru -4.01 -2.25 -0.15; Ru -2.71 3.13 2.04; Ru -1.31 -4.01 1.92; Ru 0.06 -4.67 -0.15; Ru 4.09 -2.27 -0.11; Ru -4.03 2.37 -0.11; Ru -1.31 -3.88 -2.28; Ru 4.04 2.37 -0.15; Ru 1.43 -3.96 2.05; Ru 1.40 -3.87 -2.24; Ru -4.03 0.82 -2.24; Ru -2.67 3.18 -2.24; Ru 4.08 0.82 -2.24; Ru 2.72 3.16 -2.28; Ta 0.33 2.30 4.32; Ta 2.40 0.14 4.34; Ru -2.69 0.03 -4.39; Ru -1.30 2.39 -4.38; Ru -1.33 -2.31 -4.43; Ru 1.40 -2.31 -4.42; Ru 2.74 0.04 -4.42; Ru 1.39 2.39 -4.43; Ta 1.52 -2.67 4.34; Ta -2.65 1.62 4.34; Ru -2.67 -4.65 -0.20; Ru 2.76 -4.63 -0.10; Ru -5.41 0.07 -0.10; Ta -1.42 -3.31 4.32; Ta -3.55 -1.30 4.30; N 0.70 0.64 5.81; Ru 4.19 -3.79 2.05; Ru 5.49 -1.45 2.04; Ru 4.09 -3.84 -2.24; Ru 5.44 -1.50 -2.24; N -2.25 -0.07 5.77; N -0.15 -2.21 5.80; Ru 0.04 -4.64 -4.41; Ru -4.02 2.40 -4.37; Ru 4.09 -2.29 -4.40; Ru 4.09 2.39 -4.41; Ta 4.38 -2.02 4.32; Ta -1.86 4.49 4.30; Ru -5.43 3.08 2.00; N -1.39 2.80 5.77; N 2.76 -1.51 5.82; Ru -1.32 0.78 -6.45; Ru -5.39 3.16 -2.24; Ru 0.05 -1.55 -6.51; Ru 1.36 0.79 -6.52; Ta 1.02 5.13 4.31; N 1.54 3.51 5.77; Ru 2.76 -4.63 -4.39; N 3.62 1.36 5.80; Ru 5.42 0.05 -4.40; Ta -5.53 0.86 4.31; Ru 5.44 -4.60 -0.15; N -3.10 -2.96 5.76; Ru -2.69 -1.52 -6.50; Ru 0.05 3.15 -6.50; Ta -0.58 -0.55 7.19; Ru 2.74 -1.52 -6.53; Ta -4.72 3.85 4.31; N -4.31 2.10 5.77; Ta 0.27 2.32 7.19; Ta 2.35 0.17 7.20; Ru -2.62 3.19 -6.46; Ru -4.05 0.86 -6.46; Ru -1.31 -3.86 -6.56; Ru 1.44 -3.86 -6.53; Ru 4.07 0.84 -6.52; Ru 2.74 3.17 -6.56; N -5.17 -0.81 5.79; Ta -2.65 1.61 7.19; Ta 1.51 -2.71 7.20; Ru 6.88 -3.78 1.89; Ta -1.41 -3.43 7.19; Ta -3.49 -1.27 7.18; Ru 6.79 -3.84 -2.27; N 4.82 -3.69 5.78; N -3.48 5.00 5.80; Ru 5.45 -4.64 -4.41; Ru 6.79 -2.29 -4.41; Ru 4.12 -3.83 -6.51; Ru 5.43 -1.48 -6.52; Ru -0.05 -0.05 -8.66; Ta -1.82 4.49 7.19; Ta 4.42 -2.00 7.19; N 0.67 0.65 8.63; N -0.17 -2.23 8.62; N -2.25 -0.07 8.63; Ru -1.28 2.29 -8.52; Ta 1.09 5.20 7.18; Ru -2.76 0.07 -8.52; Ru -5.36 3.19 -6.51; Ru -1.42 -2.30 -8.68; Ru 1.40 2.36 -8.67; Ru 2.71 0.03 -8.70; Ru 1.43 -2.32 -8.70; Ta -5.56 0.89 7.19; N 2.76 -1.51 8.62; N -1.40 2.81 8.63; Ta -7.52 3.02 4.32; Ta -4.73 3.78 7.19; N 1.51 3.53 8.63; N -6.38 4.29 5.77; N -3.08 -2.96 8.62; Ru -3.94 2.47 -8.52; Ru 0.07 -4.61 -8.67; N -4.32 2.10 8.63; Ru 4.11 -2.25 -8.70; Ru 4.16 2.49 -8.68; N -5.15 -0.79 8.62; Ta -0.58 -0.55 10.06; Ru 6.80 -3.85 -6.55; Ru 5.41 0.18 -8.66; Ru 2.88 -4.67 -8.66; Ta 2.34 0.17 10.05; Ta 0.26 2.32 10.06; N -0.57 5.68 8.62; Ru 8.15 -4.64 -4.43; Ta 1.50 -2.71 10.05; Ta -2.66 1.61 10.06; N -3.48 4.97 8.62; Ta -3.50 -1.28 10.06; Ta -7.63 3.06 7.19; Ta 0.69 0.73 -10.93; Ta -2.14 -0.11 -10.93; Ta 4.42 -2.00 10.04; Ta -1.82 4.49 10.06; Ta -0.13 -2.26 -10.93; Ru 6.77 -2.28 -8.67; Ru 5.51 -4.73 -8.68; N -7.22 1.38 8.62; Ta 2.75 -1.51 -10.94; Ta -1.43 2.92 -10.93; N 0.69 0.63 11.45; Ta -5.57 0.89 10.06; N -6.40 4.26 8.63; Ta 3.54 1.35 -10.93; N -0.16 -2.21 11.45; N -2.26 -0.07 11.48; Ta -4.73 3.78 10.06; N 2.75 -1.51 11.42; N -1.40 2.80 11.48; Ta 1.84 -4.42 -10.93; Ta -4.41 2.02 -10.93; N 1.52 3.50 11.49; N -3.11 -2.96 11.49; Ta 5.72 -0.85 -10.93; N -4.32 2.10 11.48; Ta 4.84 -3.64 -10.93; N -5.18 -0.80 11.45; Ru 8.16 -4.64 -8.68; N -0.60 5.68 11.45; N -3.48 5.00 11.45; Ta -7.64 3.06 10.06; Ta -6.83 5.94 10.06; N -7.22 1.36 11.45; Ta 7.79 -2.99 -10.97; N -6.39 4.28 11.49; Ta 6.91 -5.78 -10.97; Ta -9.73 5.20 10.06; Ta 9.77 -5.14 -10.97"}, "run_times": ["relaxations with the learned potential PET-MAD, which propose the guest's sites, 3 runs (96 to 187 atoms): 101 to 257 s each on 16 vCPUs (AMD EPYC, Intel Xeon).", "r²SCAN relaxation, 4 runs (96 to 97 atoms): 80 to 475 s each on 8 vCPUs (AMD EPYC).", "r²SCAN single point, with a search for lower electronic states, in the DFT code, 2 runs (96 atoms): 664 to 1,066 s each on 8 vCPUs (AMD EPYC).", "PBEsol stresses of the perfect crystal, for its lattice, in the DFT code (2 atoms): 13 s on 16 vCPUs (AMD EPYC).", "PBEsol single point, with a search for lower electronic states, in the DFT code, 2 runs (96 atoms): 370 to 578 s each on 8 vCPUs (AMD EPYC).", "RPBE stresses of the perfect crystal, for its lattice, in the DFT code (2 atoms): 13 s on 16 vCPUs (AMD EPYC).", "RPBE single point, with a search for lower electronic states, in the DFT code, 2 runs (96 atoms): 524 to 588 s each on 8 vCPUs (AMD EPYC).", "r²SCAN relaxation, 13 runs (187 to 188 atoms): 444 to 1,528 s each on 16 vCPUs (AMD EPYC, AMD EPYC 9755, Intel Xeon, Intel Xeon 6975P-C).", "r²SCAN single point, with a search for lower electronic states, in the DFT code, 8 runs (187 atoms): 1,964 to 5,793 s each on 16 vCPUs (AMD EPYC, Intel Xeon, Intel Xeon 6975P-C).", "PBEsol single point, with a search for lower electronic states, in the DFT code, 4 runs (187 to 188 atoms): 50 to 64 s each on one H100.", "PBEsol single point, with a search for lower electronic states, in the DFT code, 2 runs (187 atoms): 41 to 51 s each on one H200.", "RPBE single point, with a search for lower electronic states, in the DFT code, 4 runs (187 to 188 atoms): 49 to 84 s each on one H100.", "RPBE single point, with a search for lower electronic states, in the DFT code, 2 runs (187 atoms): 46 to 58 s each on one H200.", "r²SCAN relaxation (187 atoms): 22 s on one H200.", "r²SCAN relaxation, 2 runs (187 to 188 atoms): 29 to 61 s each on one H100.", "r²SCAN single point, with a search for lower electronic states, in the DFT code (187 atoms): 308 s on one H200.", "r²SCAN single point, with a search for lower electronic states, in the DFT code, 4 runs (187 to 188 atoms): 131 to 240 s each on one H100."]}